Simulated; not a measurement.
{"formula": "Cd(SH)Br", "space_group": "P6_3mc", "property": "effective masses", "method": {"name": "r²SCAN+rVV10 without spin–orbit coupling or phonons, as the bare bands' conductivity masses, averaged over each edge's carriers at 300 K", "program": "The DFT code and BoltzTraP2 26.3.1", "known_error": "In our tests against HSE06 with spin–orbit coupling, r²SCAN's mean masses were 8% off for the electrons of 12 semiconductors and 13% off for the holes of nine, which were mostly too light."}, "notes": ["A carrier's mass is the harmonic mean over directions.", "The distance to the next band is the least at one k-point, among the states within 0.1 eV of the edge.", "Coordinates of k are in the reciprocal axes of the conventional cell.", "The remaining notes are on the crystal's structure and ground state.", "The gap in r²SCAN+rVV10 is typically 20 to 30% too narrow, by our tests."], "values": {"electron_mass_mₑ": 0.28, "electron_masses_by_direction_mₑ": {"in the ab plane": 0.25, "along c": 0.34}, "electron_density_of_states_mass_mₑ": 0.27, "effective_density_of_conduction_states_at_300_K_per_cm3": 3.6e+18, "conduction_bottom_at": "Γ", "distance_to_the_next_conduction_band_eV": 1.17, "hole_mass_mₑ": 1.3, "hole_masses_by_direction_mₑ": {"in the ab plane": 1.1, "along c": 2.3}, "hole_density_of_states_mass_mₑ": 7.9, "effective_density_of_valence_states_at_300_K_per_cm3": 5.6e+20, "valence_top_at": "near k = (0.22, 0, 0)", "distance_to_the_next_valence_band_eV": 0.0}, "structure": {"cell": {"a": 4.088, "c": 11.931}, "sites": [["Cd", "2b", "1/3", "2/3", 0], ["H", "2a", 0, 0, 0.2049], ["S", "2a", 0, 0, 0.092], ["Br", "2b", "1/3", "2/3", 0.3576]], "relaxed_in": "r²SCAN+rVV10", "starting_structure": "a calculated one, made by putting other elements into a structure from the Materials Project or the Crystallography Open Database and relaxing it with the learned potential PET-OMat"}, "ground_state": {"method": "r²SCAN+rVV10", "program": "dft", "energy_above_hull_meV_per_atom": 13, "magnetic_order": "none"}, "run_times": {"this_property": ["r²SCAN+rVV10 single point with band energies, 3 runs (8 atoms, 72 k-points): from 8 s (bands at 3 k-points) to 15 s (bands at 42 k-points) on 4 vCPUs (Intel Xeon), summing to 31 s.", "r²SCAN+rVV10 single point with band energies, 4 runs (8 atoms, 72 k-points): from 10 s (bands at 176 k-points) to 14 s (bands at 320 k-points) on 16 vCPUs (Intel Xeon), summing to 48 s.", "BoltzTraP2, band interpolation and Boltzmann transport (8 atoms, 5 bands, 428 irreducible k-points): 30 s on 4 vCPUs (AMD EPYC).", "Together these used 17 vCPU-minutes."]}}